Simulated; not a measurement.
{"formula": "CaTiVO5", "space_group": "C2/c", "property": "a calculation that gave no result", "of": {"calculation": "magnetocrystalline anisotropy", "settings": {"functional": "r2SCAN", "self-consistent": false}}, "method": {"name": "magnetocrystalline anisotropy, for the crystal as relaxed in r²SCAN+U (U = 1.4 eV on Ti and 1 eV on V)", "program": "dft"}, "notes": ["The remaining notes are on the crystal's structure and ground state.", "r²SCAN+U can choose the wrong magnetic order, or give one to a crystal that really has none.", "A U can give moments to a compound with one d electron that really has none, as it does the metal SrVO₃, and VO₂, whose ions really pair."], "caution": "The crystal's structure or ground state is in some doubt; see the notes after the results.", "structure": {"cell": {"a": 6.591, "b": 9.026, "c": 7.164, "beta": 112.54}, "sites": [["Ca", "4e", 0, 0.3231, 0.25], ["Ti", "4a", 0, 0, 0], ["V", "4e", 0, 0.6766, 0.25], ["O", "4e", 0, 0.0673, 0.25], ["O", "8f", 0.0999, 0.2045, 0.6036], ["O", "8f", 0.1833, 0.449, 0.9229]], "relaxed_in": "r²SCAN+U (U = 1.4 eV on Ti and 1 eV on V)", "starting_structure": "a calculated one from the Alexandria database"}, "ground_state": {"method": "r²SCAN+U", "program": "dft", "energy_above_hull_meV_per_atom": 62, "magnetic_order": "ferromagnetic", "kind_of_order_is_decided_in_this_method": false}, "notes_on_the_results": {"notes": ["The anisotropy is not settled, since r²SCAN loses the gap that the crystal has in its ground state; and since the spins' response to spin–orbit coupling could not be solved in second variation. The finest k-mesh has 192 points, with a smearing of 0.1 eV.", "The remaining notes are on the crystal's structure and ground state.", "The magnetic order is undecided, since the lowest states are too close to rank with confidence.", "The gap depends on the order: in r²SCAN+U and on the same k-points, another state, with opposed spins and no net moment, has a gap that is 0.40 eV wider."]}, "run_times": {"this_calculation": ["r²SCAN single point with force-theorem magnetic anisotropy, stopped by an error (16 atoms, 84 k-points, spin-polarised): 27 s on 16 vCPUs (AMD EPYC).", "r²SCAN single point (16 atoms, 84 k-points, spin-polarised): 42 s on 4 vCPUs (AMD EPYC).", "r²SCAN single point (16 atoms, 192 k-points, spin-polarised): 28 s on 16 vCPUs (AMD EPYC).", "pymatgen, Ewald sums of magnetic dipoles: 1 s on 4 vCPUs (AMD EPYC).", "Together these used 18 vCPU-minutes."]}}